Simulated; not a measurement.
{"formula": "MoIrGa", "space_group": "I4mm", "property": "Bader charges", "method": {"name": "r²SCAN, with Bader's analysis of the density", "program": "our DFT code", "known_error": "In our tests on over 100 crystals, our DFT code's and VASP's mean charges of an element differed by 0.01 e in the median, and by about 0.3 e at most, in perchlorates, where our DFT code's match a calculation with all the electrons."}, "notes": ["A Bader charge is not an oxidation state: in a salt it's usually smaller, and in an alloy it also counts how the atoms share the space.", "Our own script averages the atoms' charges, and gives any maximum of the density on a bond between two like atoms of a non-metal or metalloid to those atoms.", "Electrons between the atoms, as in an electride, count as an atom's unless the density has a maximum there.", "The values leave out spin–orbit coupling."], "values": {"mean_charges_e": {"Mo": 0.59, "Ir": -0.88, "Ga": 0.3}, "mean_basin_volumes_Å3": {"Mo": 14.0, "Ir": 17.4, "Ga": 12.1}}, "structure": {"cell": {"a": 2.844, "c": 10.765}, "sites": [["Mo", "2a", 0, 0, 0], ["Ir", "2a", 0, 0, 0.3333], ["Ga", "2a", 0, 0, 0.6733]], "relaxed_in": "r²SCAN", "starting_structure": "a calculated one from the Alexandria database"}, "ground_state": {"method": "r²SCAN", "program": "our DFT code", "energy_above_hull_meV_per_atom": 85, "magnetic_order": "none"}, "run_times": {"this_property": ["Our DFT code, r²SCAN single point with Bader charges (3 atoms, 6,561 k-points): 15 s on 4 vCPUs (AMD EPYC)."]}}